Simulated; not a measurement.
{"material": "amorphous Hf₉₁Si₉ oxide", "nominal_atomic_percent": {"Hf": 30.33, "O": 66.67, "Si": 3.0}, "how_its_cells_were_made": "The learned potential PET-MAD-S 1.6 cooled 6 melts of about 99 atoms (starting temperature 4100 to 4500 K) at 90 to 98 K/ps, with its pressure corrected to DFT's, to 45% of their starting temperature, and then to 300 K in a few ps. VASP, in r²SCAN+rVV10 without spin, then relaxed each glass's atoms and volume at 0 K. Springs kept the hot anions from pairing. So fast a quench leaves more disorder than a real glass has, and the composition may really crystallise or unmix.", "cell": "Number 6 of 6. One cell's values scatter about the glass's.", "atoms_in_the_cell": {"Hf": 30, "O": 66, "Si": 3}, "structure": {"method": "A learned potential's quench, last relaxed in r²SCAN+rVV10 by our DFT code.", "cubic_cell_side_angstrom": 10.769, "positions_angstrom": {"Hf": [[7.92, 10.62, 10.41], [0.73, 2.94, 8.19], [9.3, 5.3, 8.52], [8.12, 8.39, 2.81], [6.18, 5.51, 8.27], [2.55, 9.4, 5.19], [4.93, 8.39, 3.06], [2.64, 0.39, 2.06], [7.47, 3.13, 10.64], [0.03, 3.1, 1.89], [4.0, 5.9, 5.13], [5.16, 3.23, 2.7], [2.56, 8.47, 10.47], [5.91, 0.03, 5.35], [10.04, 8.22, 10.27], [0.9, 0.44, 10.14], [1.16, 5.31, 10.36], [2.72, 6.0, 2.31], [5.76, 8.0, 10.56], [7.92, 1.45, 2.42], [7.97, 8.37, 7.74], [4.85, 1.02, 10.4], [1.15, 7.14, 7.36], [0.3, 1.2, 4.74], [0.6, 8.62, 2.62], [1.19, 4.22, 5.31], [4.68, 8.39, 7.3], [6.47, 3.11, 5.62], [8.85, 1.33, 7.57], [3.37, 1.41, 7.08]], "O": [[5.92, 9.99, 10.42], [0.58, 8.57, 5.75], [6.25, 7.63, 8.58], [4.15, 10.24, 6.3], [2.64, 8.43, 7.05], [7.35, 1.28, 6.14], [0.55, 5.09, 8.0], [9.26, 3.36, 8.03], [5.11, 4.2, 4.51], [8.68, 8.34, 5.9], [2.58, 4.9, 3.93], [4.74, 1.02, 8.5], [6.51, 7.88, 1.72], [4.09, 1.77, 1.77], [9.76, 8.02, 1.55], [4.27, 8.01, 5.1], [9.97, 7.58, 8.2], [3.84, 10.09, 3.45], [1.38, 4.62, 1.53], [1.46, 9.62, 1.19], [4.15, 4.63, 1.45], [5.17, 5.87, 10.12], [2.14, 1.58, 8.85], [7.89, 6.15, 7.41], [7.64, 4.88, 9.69], [1.02, 9.31, 9.44], [2.1, 7.68, 3.51], [2.17, 5.93, 6.1], [9.68, 1.56, 3.32], [6.86, 3.53, 1.84], [0.3, 3.49, 10.16], [8.43, 10.23, 8.34], [4.8, 1.8, 5.7], [5.3, 3.22, 10.29], [7.96, 4.18, 4.87], [9.82, 0.01, 5.94], [9.05, 2.42, 0.92], [2.95, 4.45, 9.85], [9.89, 10.32, 10.69], [4.05, 8.07, 1.14], [1.54, 7.07, 0.93], [9.78, 9.24, 3.81], [4.53, 6.43, 3.23], [10.04, 6.12, 10.28], [2.34, 3.21, 6.76], [6.35, 1.71, 3.71], [7.72, 1.63, 9.27], [10.32, 5.38, 5.17], [1.3, 10.4, 3.61], [1.9, 6.94, 9.22], [1.17, 2.76, 3.75], [1.14, 1.46, 1.2], [8.05, 8.42, 10.11], [6.67, 1.31, 0.67], [1.92, 0.47, 5.91], [8.39, 6.6, 3.67], [3.18, 10.71, 0.08], [8.05, 10.32, 1.82], [10.53, 1.15, 8.62], [4.13, 8.52, 9.28], [6.07, 3.79, 7.38], [9.68, 4.42, 2.85], [6.4, 9.36, 6.73], [4.83, 6.31, 6.94], [10.73, 2.59, 6.16], [6.54, 9.37, 3.93]], "Si": [[4.35, 4.52, 10.59], [9.04, 5.18, 4.14], [9.89, 9.22, 5.45]]}}, "density": {"method": "The volume that VASP's r²SCAN+rVV10 gave after the learned potential's quench.", "known_error": "It was 4% from the measured density (root mean square) in 45 oxide glasses and dense films.", "g_per_cm3": 8.64}, "thermal_conductivity": {"method": "Calculated by the harmonic theory of Allen and Feldman, in r²SCAN+rVV10 without spin, by our plane-wave PAW DFT code. That relaxed the cell's atoms again at its volume, to 0.003 eV/Å, and found its force constants by perturbation theory, at 500 eV and Γ. They were interpolated to 4×4×4 wavevectors, with the long-ranged forces of the Born charges. A mode's diffusivity sums its couplings to the others by the heat flux, and we gave that sum's delta function a Gaussian's standard deviation of 1.2 meV, which is four spacings of the lower half of the modes. The modes have Bose–Einstein statistics, and the structure is frozen at every temperature. Anharmonicity, the long free paths of sound waves, any electrons' heat and a film's interfaces are left out.", "known_error": "It usually reads low, and it failed its check on films. For about 55 bulk oxide glasses at room temperature, it gave a median 0.8 of the measured value, and 0.65 to 1.1 for eight in ten. About a quarter of those were measured as diffusivities, which we multiplied by our own heat capacities. For 19 oxide and nitride films the median was 0.8 too, but that range was 0.5 to 1.6, and it predicted the changes between one laboratory's films no better than assuming none. In–Zn and In–Ga–Zn oxides read 0.45 to 0.75, and no oxide of Hf or Zr could be checked. Other temperatures are nearly unchecked, and the cold values can be much lower still, as Si₃N₄'s was at 100 K.", "at_300_k_w_per_m_k": 0.778, "along_x_y_and_z_at_300_k_w_per_m_k": [0.807, 0.732, 0.795], "by_temperature_w_per_m_k": {"100 K": 0.384, "150 K": 0.527, "200 K": 0.637, "250 K": 0.719, "300 K": 0.778, "400 K": 0.853, "500 K": 0.895, "600 K": 0.921}}, "dielectric_response": {"method": "Perturbation theory in r²SCAN+rVV10 by our DFT code, on a shifted 2×2×2 mesh, with the ions' part from the harmonic modes at Γ. One soft mode can dominate that part in a cell.", "known_error": "These weren't themselves checked against measurements. In 356 oxide cells both constants were a median 2% above those of a method in VASP, whose static constant erred by about 25% against measured oxides. That one was 1.6 to 1.8 times too high for five of nine films with much La or Zr, and only 0.4 to 0.6 of the four highest measured constants, those of Nb₂O₅, SrTa₂O₆, LaLuO₃ and a bismuth borate.", "electronic_dielectric_constant": 4.09, "static_dielectric_constant": 17.2, "mean_born_charges_e": {"Hf": 4.93, "O": -2.41, "Si": 3.71}}, "run_times": ["r²SCAN+rVV10 relaxation, perturbation theory with a field and Allen–Feldman sums in our DFT code (99 atoms): 894 s on 16 vCPUs (AMD EPYC)."]}